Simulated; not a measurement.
{"material": "amorphous Hf₃₃La₃₀Al₂₉Si₈ oxide", "nominal_atomic_percent": {"Al": 10.72, "Hf": 12.2, "La": 11.09, "O": 63.03, "Si": 2.96}, "how_its_cells_were_made": "The learned potential PET-MAD-S 1.6 cooled 6 melts of about 100 atoms (starting temperature 3900 to 4500 K) at 86 to 99 K/ps, with its pressure corrected to DFT's, to 45% of their starting temperature, and then to 300 K in a few ps. VASP, in r²SCAN+rVV10 without spin, then relaxed each glass's atoms and volume at 0 K. Springs kept the hot anions from pairing. So fast a quench leaves more disorder than a real glass has, and the composition may really crystallise or unmix.", "cell": "Number 1 of 6. One cell's values scatter about the glass's.", "atoms_in_the_cell": {"Al": 11, "Hf": 12, "La": 11, "O": 63, "Si": 3}, "structure": {"method": "A learned potential's quench, last relaxed in r²SCAN+rVV10 by our DFT code.", "cubic_cell_side_angstrom": 11.03, "positions_angstrom": {"Al": [[9.24, 8.12, 6.12], [0.9, 7.96, 5.76], [6.51, 9.68, 10.05], [6.22, 8.42, 2.17], [1.69, 1.66, 9.55], [4.37, 5.58, 2.62], [4.29, 5.49, 8.76], [1.75, 5.89, 3.62], [5.73, 7.15, 10.69], [9.22, 1.62, 5.23], [10.56, 10.57, 4.05]], "Hf": [[5.52, 0.64, 3.47], [10.63, 4.82, 0.32], [7.37, 5.56, 1.51], [0.75, 5.36, 8.37], [6.13, 9.0, 4.96], [0.29, 10.45, 1.14], [0.85, 9.44, 8.46], [0.49, 2.01, 6.91], [6.71, 5.35, 5.13], [9.77, 7.33, 2.76], [10.02, 5.09, 5.35], [5.38, 2.03, 9.27]], "La": [[3.38, 3.98, 5.89], [3.67, 10.78, 0.07], [3.68, 10.74, 7.31], [8.99, 2.55, 2.27], [9.54, 1.44, 9.82], [7.89, 10.79, 7.41], [9.34, 7.85, 9.7], [2.05, 7.31, 11.02], [2.86, 9.3, 3.54], [2.03, 2.39, 2.52], [7.68, 4.54, 8.75]], "O": [[1.01, 0.08, 3.06], [6.59, 9.99, 3.09], [9.66, 3.23, 4.55], [4.75, 5.36, 4.35], [4.18, 6.52, 10.17], [0.37, 4.14, 6.62], [4.99, 8.13, 3.44], [9.28, 5.29, 1.85], [4.85, 2.09, 4.77], [0.79, 7.4, 8.93], [9.26, 3.42, 10.85], [7.17, 4.72, 3.34], [8.14, 10.12, 9.72], [2.79, 5.33, 7.84], [7.81, 7.57, 2.17], [2.11, 4.21, 4.03], [3.35, 1.42, 9.11], [6.43, 2.0, 2.31], [4.88, 1.97, 0.24], [3.9, 0.39, 2.46], [5.47, 10.91, 9.47], [0.34, 3.47, 1.62], [2.72, 9.56, 9.29], [10.75, 6.95, 0.82], [7.37, 2.17, 9.14], [9.9, 5.47, 9.28], [5.8, 8.9, 0.49], [5.78, 9.17, 7.06], [10.65, 8.88, 4.89], [5.69, 6.16, 7.88], [10.9, 0.73, 5.46], [8.05, 7.56, 7.56], [0.81, 0.52, 8.41], [1.59, 1.02, 0.19], [7.32, 1.45, 5.33], [9.2, 0.67, 3.69], [6.66, 3.9, 0.62], [8.34, 4.89, 6.42], [8.84, 6.82, 4.71], [4.64, 10.39, 4.99], [2.17, 9.33, 1.3], [9.89, 0.8, 0.93], [9.99, 9.21, 7.58], [1.33, 5.15, 10.33], [5.53, 1.36, 7.23], [10.99, 9.59, 10.36], [5.07, 3.94, 9.01], [4.36, 3.84, 2.02], [2.39, 1.89, 6.39], [10.28, 9.26, 2.41], [0.65, 2.95, 8.92], [7.35, 6.32, 10.58], [8.04, 9.42, 5.56], [0.01, 5.98, 3.68], [1.81, 9.21, 6.63], [6.27, 7.2, 5.79], [9.34, 1.7, 7.11], [5.5, 6.53, 1.51], [10.84, 6.75, 6.51], [2.77, 6.27, 2.24], [6.03, 3.77, 6.28], [2.09, 7.28, 4.68], [6.22, 8.16, 9.22]], "Si": [[6.0, 2.2, 5.91], [6.38, 7.64, 7.56], [5.55, 2.97, 1.32]]}}, "density": {"method": "The volume that VASP's r²SCAN+rVV10 gave after the learned potential's quench.", "known_error": "It was 4% from the measured density (root mean square) in 45 oxide glasses and dense films.", "g_per_cm3": 6.26}, "thermal_conductivity": {"method": "Calculated by the harmonic theory of Allen and Feldman, in r²SCAN+rVV10 without spin, by our plane-wave PAW DFT code. That relaxed the cell's atoms again at its volume, to 0.003 eV/Å, and found its force constants by perturbation theory, at 500 eV and Γ. They were interpolated to 4×4×4 wavevectors, with the long-ranged forces of the Born charges. A mode's diffusivity sums its couplings to the others by the heat flux, and we gave that sum's delta function a Gaussian's standard deviation of 1.1 meV, which is four spacings of the lower half of the modes. The modes have Bose–Einstein statistics, and the structure is frozen at every temperature. Anharmonicity, the long free paths of sound waves, any electrons' heat and a film's interfaces are left out.", "known_error": "It usually reads low, and it failed its check on films. For about 55 bulk oxide glasses at room temperature, it gave a median 0.8 of the measured value, and 0.65 to 1.1 for eight in ten. About a quarter of those were measured as diffusivities, which we multiplied by our own heat capacities. For 19 oxide and nitride films the median was 0.8 too, but that range was 0.5 to 1.6, and it predicted the changes between one laboratory's films no better than assuming none. In–Zn and In–Ga–Zn oxides read 0.45 to 0.75, and no oxide of Hf or Zr could be checked. Other temperatures are nearly unchecked, and the cold values can be much lower still, as Si₃N₄'s was at 100 K.", "at_300_k_w_per_m_k": 0.755, "along_x_y_and_z_at_300_k_w_per_m_k": [0.678, 0.78, 0.807], "by_temperature_w_per_m_k": {"100 K": 0.365, "150 K": 0.509, "200 K": 0.619, "250 K": 0.698, "300 K": 0.755, "400 K": 0.827, "500 K": 0.868, "600 K": 0.893}}, "dielectric_response": {"method": "Perturbation theory in r²SCAN+rVV10 by our DFT code, on a shifted 2×2×2 mesh, with the ions' part from the harmonic modes at Γ. One soft mode can dominate that part in a cell.", "known_error": "These weren't themselves checked against measurements. In 356 oxide cells both constants were a median 2% above those of a method in VASP, whose static constant erred by about 25% against measured oxides. That one was 1.6 to 1.8 times too high for five of nine films with much La or Zr, and only 0.4 to 0.6 of the four highest measured constants, those of Nb₂O₅, SrTa₂O₆, LaLuO₃ and a bismuth borate.", "electronic_dielectric_constant": 3.74, "static_dielectric_constant": 20.3, "mean_born_charges_e": {"Al": 2.86, "Hf": 4.78, "La": 4.11, "O": -2.29, "Si": 3.39}}, "run_times": ["r²SCAN+rVV10 relaxation, perturbation theory with a field and Allen–Feldman sums in our DFT code (100 atoms): 725 s on 16 vCPUs (AMD EPYC)."]}